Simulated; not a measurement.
{"formula": "Ca2Pt3Sn5", "space_group": "Cmc2_1", "property": "Bader charges", "method": {"name": "r²SCAN, with Bader's analysis of the density", "program": "our DFT code", "known_error": "In our tests on over 100 crystals, our DFT code's and VASP's mean charges of an element differed by 0.01 e in the median, and by about 0.3 e at most, in perchlorates, where our DFT code's match a calculation with all the electrons."}, "notes": ["Sites are numbered by element in the order of the structure's list, and are given only where an element's atoms differ by 0.05 e or more.", "A Bader charge is not an oxidation state: in a salt it's usually smaller, and in an alloy it also counts how the atoms share the space.", "Our own script averages the atoms' charges, and gives any maximum of the density on a bond between two like atoms of a non-metal or metalloid to those atoms.", "Electrons between the atoms, as in an electride, count as an atom's unless the density has a maximum there.", "The values leave out spin–orbit coupling."], "structure": {"cell": {"a": 4.476, "b": 26.615, "c": 7.395}, "sites": [["Ca", "4a", 0, 0.0232, 0], ["Ca", "4a", 0, 0.3273, 0.0295], ["Pt", "4a", 0, 0.1067, 0.744], ["Pt", "4a", 0, 0.2778, 0.5325], ["Pt", "4a", 0, 0.4492, 0.7842], ["Sn", "4a", 0, 0.0972, 0.3771], ["Sn", "4a", 0, 0.2053, 0.8197], ["Sn", "4a", 0, 0.2087, 0.2454], ["Sn", "4a", 0, 0.3816, 0.4919], ["Sn", "4a", 0, 0.4526, 0.1625]], "relaxed_in": "r²SCAN", "starting_structure": "a calculated one from the Alexandria database"}, "values": {"mean_charges_e": {"Ca": 1.39, "Pt": -1.47, "Sn": 0.32}, "charges_of_unlike_sites_e": {"Pt1": -1.52, "Pt2": -1.39, "Pt3": -1.49, "Sn1": 0.26, "Sn2": 0.44, "Sn3": 0.2, "Sn4": 0.47, "Sn5": 0.25}, "mean_basin_volumes_Å3": {"Ca": 13.6, "Pt": 26.6, "Sn": 22.6}}, "ground_state": {"method": "r²SCAN", "program": "our DFT code", "energy_above_hull_meV_per_atom": 0, "magnetic_order": "none"}, "run_times": {"this_property": ["Our DFT code, r²SCAN single point with Bader charges (20 atoms, 288 k-points): 61 s on 16 vCPUs (Intel Xeon)."]}}